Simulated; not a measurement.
{"formula": "ScRhTe", "space_group": "F-43m", "property": "surface energy and band edges", "of": {"face": "(1 1 0)", "termination": "ScRhTe, with ScRhTe at 2.22 Å beneath it as cut"}, "method": {"name": "r²SCAN on a slab, with HSE06 for the band edges that are marked so", "program": "dft", "known_error": "In our tests on ten faces, ionisation energies were on average 0.4 eV off in HSE06 and 0.8 in r²SCAN, and up to 1.1 and 1.7 too low (MgO), and seven faces' affinities 0.3 and 0.4 eV off on average, and up to 0.9 and 1.2; the surface energy is untested."}, "notes": ["The band edges are the crystal's own, and leave out the face's states in the gap.", "The cut breaks 14.4 Sc–Te (3.14 Å), 7.2 Rh–Te (2.72 Å) and 7.2 Sc–Rh (2.72 Å) bonds per nm², for the two new faces together.", "The slab is bare and stoichiometric. A learned potential (PET-OMat) chose its cut and starting positions, from which r²SCAN relaxed it, with its middle held. A reconstruction may have been missed.", "The values leave out spin–orbit coupling."], "caution": "The crystal's structure or ground state is in some doubt; see the notes after the results.", "values": {"surface_energy_J_per_m2": 1.08, "ionisation_energy_eV": 3.6, "electron_affinity_eV": 2.76, "ionisation_energy_hse06_eV": 3.63, "electron_affinity_hse06_eV": 2.64, "gap_at_face_eV": 0.35, "empty_surface_states_below_conduction_bottom_eV": 0.49, "tensile_surface_stress_averaged_over_directions_N_per_m": 1.1, "outer_atoms_move_out_from_slab_middle_A": {"Sc": -0.15, "Rh": -0.22, "Te": 0.17}}, "structure": {"cell": {"a": 6.276}, "sites": [["Sc", "4a", 0, 0, 0], ["Rh", "4c", 0.25, 0.25, 0.25], ["Te", "4b", 0.5, 0.5, 0.5]], "relaxed_in": "r²SCAN", "starting_structure": "a calculated one from the Materials Project", "slab": {"atoms": 30, "thickness_A": 22.2, "surface_cell": {"a": 4.44, "b": 6.28, "gamma": 90.0}}}, "ground_state": {"method": "r²SCAN", "program": "dft", "energy_above_hull_meV_per_atom": 0, "magnetic_order": "none"}, "notes_on_the_results": {"notes": ["The band edges in HSE06 rest on its gap for the crystal, of 0.99 eV. In our tests on eight semiconductors of Ru or Ir, HSE06's gaps were 0.3 eV wider than measured on average, and r²SCAN's were the nearer in six.", "The remaining notes are on the crystal's structure and ground state.", "Without spin–orbit coupling, a narrow gap in r²SCAN of a compound of Sb, Te, Hg or Tl can be too wide as well as too narrow."]}, "run_times": {"this_property": ["The learned potential PET-OMat, first guess at the structure, which DFT may not use (3 atoms): 7 s on 4 vCPUs (Intel Xeon).", "The learned potential PET-OMat, screening and relaxations of candidate slabs, 3 runs (at most 128 atoms): from 36 s (1 face) to 51 s (7 faces) on 16 vCPUs, summing to 2.1 min.", "r²SCAN relaxation in a fixed cell (21 atoms, 20 k-points, cell with vacuum, 5 steps): 89 s on 4 vCPUs (Intel Xeon 6975P-C).", "r²SCAN single point, 3 runs: from 9 s (6 atoms, 275 k-points) to 57 s (21 atoms, 35 k-points, cell with vacuum) on 4 vCPUs (AMD EPYC), summing to 79 s.", "r²SCAN relaxation in a fixed cell, 8 runs (cell with vacuum): from 13 s (12 atoms, 81 k-points, 4 steps) to 1.9 min (36 atoms, 45 k-points, 5 steps) on 16 vCPUs, summing to 4.8 min.", "r²SCAN relaxation in a fixed cell (12 atoms, 25 k-points, cell with vacuum, 4 steps): 28 s on 4 vCPUs (Intel Xeon).", "r²SCAN single point, 9 runs (cell with vacuum): from 18 s (30 atoms, 25 k-points) to 1.9 min (36 atoms, 104 k-points) on 16 vCPUs, summing to 6.8 min.", "r²SCAN single point, 10 runs: from 10 s (3 atoms, 490 k-points) to 2.7 min (6 atoms, 1,872 k-points) on 4 vCPUs (Intel Xeon), summing to 6.7 min.", "r²SCAN single point with band energies, 2 runs (cell with vacuum): 48 s (30 atoms, 35 k-points, bands at 26 k-points) and 59 s (42 atoms, 25 k-points, bands at 16 k-points) on 16 vCPUs (AMD EPYC).", "r²SCAN single point with band energies, 2 runs (3 atoms, bands at 1 k-point): 5 s (6×6×6 k-mesh) and 5 s (7×7×7 k-mesh) on 4 vCPUs (Intel Xeon).", "HSE06 single point with band energies (3 atoms, 6×6×6 k-mesh, bands at 1 k-point): 11 s on 16 vCPUs (AMD EPYC).", "HSE06 single point (3 atoms, 6×6×6 k-mesh): 7 s on 16 vCPUs (AMD EPYC).", "HSE06 single point, 4 runs (cell with vacuum): from 34 s (12 atoms, 25 k-points) to 1.7 min (24 atoms, 15 k-points) on 16 vCPUs (AMD EPYC), summing to 4.2 min.", "Together these used 6.0 vCPU-hours.", "These runs were for 4 cuts of its faces together."]}}